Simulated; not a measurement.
{"material": "amorphous SiO₂/largely crystalline HfO₂ with an oxide layer of Zr", "family": "dipole layers between amorphous silica and largely crystalline hafnia", "design": {"dopant": "Zr", "codopant": null, "share": 50}, "added_cations_1e14_per_cm2": {"Zr": 7.26}, "method": "Learned potentials made this structure. NEP89 quenched the two films, and PET-MAD relaxed them, and then, with every mass set to 25 u, melted the middle of the stack at 5000 K, held it at 3200 K for 4.5 ps, cooled it to 1400 K in 9 ps and then to 100 K, and relaxed it. r²SCAN at 500 eV (PAW, Γ point, dipole correction) then relaxed it for up to 12 steps, towards 0.12 eV/Å. Atoms tagged 0 stayed where the potentials put them, and those tagged 2 moved as one body. The undoped stacks' and crystalline oxides' values were calculated beforehand in the DFT code, with the same PAW files. A threshold shift is the vacuum step of a blank, which is the same stack with a layer of HfO₂, less this stack's.", "check_against_measurements": "This method missed its check: for six elements, differences between mean shifts were 0.32 V off, where 0.25 was allowed and predicting no change gives 0.44. That supports a large change's direction, and not its size. The other quantities are unchecked. No measured shift was compared for Zr.", "limits": "There is no silicon channel, gate metal or fixed charge, and the layer was put at the interface by hand. The potentials have no explicit long-range electrostatics. PET-MAD's energies favour large dipoles more than r²SCAN's do, so it probably exaggerates differences between layers. The slab's free faces can set its gap. The melt's height is fixed by an assumed volume for each oxide, which the added thickness mostly repeats.", "note": "This is one small glass. Its step scatters from glass to glass by 0.6 to 1.2 V, depending on the layer, so only the mean of many is a prediction. A state's shares are as the DFT code divides it among the atoms, and another division would give other shares.", "zero_of_the_shifts": "The blank only adds HfO₂ to HfO₂, which should shift nothing, yet its vacuum step lies 0.26 ± 0.05 V from that of the stack with no layer, for an unknown cause. So the zero of these shifts is unsure by about that much, and those from the blank were mostly more negative than the measured ones. This layer's mean shift is negative from the blank and positive from the stack with no layer, so the calculation doesn't show which way it moves a threshold.", "threshold_shift_of_all_cells_V": {"mean": -0.075, "standard_error": 0.065, "cells": 125, "mean_from_the_stack_with_no_layer": 0.199}, "r2SCAN": {"vacuum_step_hafnia_less_silica_eV": -1.135, "slab_gap_eV": 3.66, "highest_filled_state_shares": {"O": 0.93, "Si": 0.0, "Hf": 0.06, "Zr": 0.0}, "lowest_empty_state_shares": {"O": 0.36, "Si": 0.01, "Hf": 0.18, "Zr": 0.45}, "threshold_shift_V": 0.045, "largest_force_left_eV_per_angstrom": 0.114, "dopants": {"Zr": {"effective_coordination_number": 5.2, "oxygen_bond_angstrom": 2.079, "share_of_its_oxygens_on_Si": 0.42, "share_of_its_oxygens_on_Hf": 0.58}}, "Si_O_Si_bridges": 41, "oxygens_on_one_Si": 14, "O_O_bonds": 0}, "structure_from_the_learned_potentials": {"cell_angstrom": [10.5, 10.5, 29.0], "elements": "O O O Si O O Si Si O O O O O O Si O O Si Si O O O Si O O Si Si Si Si O O O Si Si O O O O O O O O O Si O Si O O O O O O Si Si Si O Si O Si O Si O O Si O Si Si O O O O O O O Hf Hf O O O Hf O O O Hf O Hf Hf O O O O Hf O Hf O O Hf O Hf O Hf O O Hf O Hf O O O O O O Hf O O O O Hf Hf Hf O O O O O Hf O Hf O O O Hf Hf Hf O O Hf O Hf O O O O O O Zr O Zr O Zr Zr Zr O O O O O O Zr O O O O Zr O Zr O O", "tags": "010101000100110001111001111100000010100001110011001100111000000011110011212111122111122221111111211112222122122221112211222111121211211221221121111111111111111111111111", "positions_angstrom": [[1.491, 1.993, 8.756], [1.87, 3.635, 10.517], [9.067, 2.102, 5.25], [6.09, 9.468, 10.628], [9.126, 8.83, 7.408], [1.154, 5.118, 14.002], [10.117, 4.784, 8.132], [3.852, 3.66, 6.419], [1.049, 8.034, 7.474], [4.92, 8.506, 10.12], [8.272, 7.332, 5.407], [5.706, 0.946, 7.977], [6.918, 2.023, 9.854], [0.192, 10.161, 8.93], [5.2, 6.271, 7.034], [8.322, 10.027, 5.212], [3.523, 3.583, 7.979], [0.904, 0.839, 9.722], [0.247, 3.362, 10.787], [0.663, 6.368, 11.812], [5.918, 9.757, 13.984], [2.605, 4.09, 5.507], [10.39, 8.672, 8.41], [2.187, 0.32, 10.548], [8.376, 9.172, 14.052], [9.724, 2.516, 13.651], [6.979, 8.675, 13.39], [0.165, 6.265, 13.387], [1.323, 4.971, 5.881], [8.034, 4.657, 5.604], [4.728, 7.453, 6.028], [4.507, 6.543, 8.481], [7.152, 0.854, 8.728], [3.943, 8.838, 6.324], [2.425, 7.627, 10.074], [4.949, 4.838, 6.329], [10.056, 4.432, 9.733], [9.481, 3.463, 7.428], [6.614, 1.457, 5.531], [8.233, 0.871, 7.509], [0.058, 4.29, 5.142], [7.173, 9.942, 9.521], [9.267, 0.947, 13.41], [3.772, 7.859, 9.16], [1.112, 4.947, 7.509], [1.286, 8.006, 5.862], [10.351, 1.774, 10.542], [5.851, 2.742, 12.143], [4.82, 10.1, 5.897], [6.773, 6.34, 7.295], [10.215, 3.416, 12.36], [10.31, 7.647, 9.651], [9.26, 3.594, 5.81], [5.319, 1.043, 6.387], [2.769, 2.932, 9.295], [3.631, 4.423, 12.857], [5.553, 1.991, 10.764], [9.29, 6.03, 7.492], [9.034, 8.709, 5.783], [0.013, 8.662, 5.134], [8.076, 6.075, 6.411], [2.578, 8.879, 5.473], [1.52, 6.485, 5.384], [8.101, 0.973, 5.886], [6.98, 8.777, 11.775], [2.75, 5.003, 14.054], [0.933, 7.652, 10.846], [0.554, 8.943, 11.744], [3.565, 8.89, 7.902], [4.25, 2.17, 5.991], [5.293, 0.355, 11.166], [8.426, 2.966, 14.539], [7.168, 5.605, 23.16], [8.636, 4.743, 16.444], [4.456, 5.842, 23.26], [1.592, 2.161, 18.874], [1.469, 10.36, 19.474], [2.718, 6.613, 20.228], [6.603, 0.562, 19.681], [4.572, 1.939, 23.299], [8.48, 0.49, 23.302], [0.563, 3.825, 17.881], [7.541, 4.496, 20.066], [5.0, 1.844, 19.507], [9.106, 5.899, 13.636], [7.237, 7.532, 22.474], [1.674, 3.798, 21.691], [5.534, 7.555, 23.693], [0.254, 3.722, 23.279], [5.625, 5.216, 17.888], [3.376, 6.435, 14.589], [0.585, 9.925, 17.67], [4.8, 2.138, 17.62], [1.085, 5.674, 18.992], [8.659, 1.48, 20.858], [3.253, 3.993, 15.303], [9.83, 9.312, 23.095], [0.589, 7.544, 20.051], [4.278, 5.467, 19.499], [7.343, 7.273, 19.054], [7.748, 5.292, 18.27], [8.296, 8.29, 23.866], [8.583, 6.415, 21.329], [9.446, 5.342, 22.854], [5.963, 2.188, 21.866], [4.308, 5.503, 16.36], [2.986, 2.348, 22.218], [5.166, 5.629, 21.445], [10.328, 1.431, 18.22], [2.602, 5.254, 22.697], [3.251, 0.231, 23.459], [8.755, 9.246, 21.385], [6.658, 4.11, 21.712], [0.436, 7.666, 14.146], [3.458, 9.517, 21.148], [2.275, 4.04, 19.768], [0.029, 7.002, 23.34], [4.445, 9.169, 22.929], [4.832, 0.471, 16.57], [9.553, 2.985, 16.681], [4.903, 3.889, 23.774], [5.764, 0.25, 23.42], [8.291, 3.529, 22.758], [5.05, 3.683, 20.069], [8.122, 2.934, 18.162], [9.155, 7.827, 19.807], [4.746, 7.451, 19.09], [9.657, 2.034, 22.636], [4.477, 9.797, 18.192], [0.478, 0.584, 23.247], [4.75, 7.512, 16.358], [6.098, 8.186, 17.714], [7.1, 0.349, 21.794], [8.406, 1.073, 18.843], [2.175, 1.209, 17.127], [3.149, 7.582, 23.155], [1.959, 0.452, 21.726], [9.629, 6.115, 18.59], [1.566, 7.059, 21.948], [6.071, 9.003, 21.526], [0.687, 2.08, 21.008], [0.364, 5.274, 21.155], [1.108, 9.028, 22.062], [3.178, 1.455, 19.968], [5.832, 4.715, 14.995], [4.323, 8.334, 14.466], [4.105, 2.384, 10.127], [3.083, 8.704, 19.268], [2.926, 5.572, 17.821], [1.956, 1.158, 15.091], [4.928, 3.18, 13.859], [10.449, 9.505, 13.596], [1.754, 8.345, 17.775], [3.529, 1.654, 13.69], [6.357, 7.272, 13.9], [7.32, 6.905, 16.554], [0.567, 10.174, 15.575], [3.516, 8.846, 12.726], [3.166, 0.182, 12.227], [9.244, 9.514, 18.524], [0.376, 2.519, 14.883], [5.88, 1.697, 15.125], [6.549, 9.938, 16.625], [7.619, 0.718, 14.893], [1.444, 0.366, 13.265], [7.599, 5.751, 14.97], [8.626, 1.059, 16.502], [3.511, 10.015, 15.345]]}, "structure_after_r2SCAN": {"cell_angstrom": [10.5, 10.5, 29.0], "elements": "O O O Si O O Si Si O O O O O O Si O O Si Si O O O Si O O Si Si Si Si O O O Si Si O O O O O O O O O Si O Si O O O O O O Si Si Si O Si O Si O Si O O Si O Si Si O O O O O O O Hf Hf O O O Hf O O O Hf O Hf Hf O O O O Hf O Hf O O Hf O Hf O Hf O O Hf O Hf O O O O O O Hf O O O O Hf Hf Hf O O O O O Hf O Hf O O O Hf Hf Hf O O Hf O Hf O O O O O O Zr O Zr O Zr Zr Zr O O O O O O Zr O O O O Zr O Zr O O", "tags": "010101000100110001111001111100000010100001110011001100111000000011110011212111122111122221111111211112222122122221112211222111121211211221221121111111111111111111111111", "positions_angstrom": [[1.491, 1.993, 8.756], [1.94, 3.661, 10.486], [9.067, 2.102, 5.25], [6.178, 9.491, 10.625], [9.126, 8.83, 7.408], [1.422, 5.354, 14.059], [10.117, 4.784, 8.132], [3.852, 3.66, 6.419], [1.049, 8.034, 7.474], [5.009, 8.53, 10.105], [8.272, 7.332, 5.407], [5.706, 0.946, 7.977], [6.978, 2.071, 9.791], [0.187, 10.174, 8.928], [5.2, 6.271, 7.034], [8.322, 10.027, 5.212], [3.523, 3.583, 7.979], [0.916, 0.84, 9.736], [0.325, 3.405, 10.772], [0.899, 6.518, 11.838], [6.143, 9.946, 13.896], [2.605, 4.09, 5.507], [10.39, 8.672, 8.41], [2.233, 0.326, 10.508], [8.606, 9.374, 13.999], [9.932, 2.739, 13.676], [7.215, 8.848, 13.36], [0.437, 6.483, 13.411], [1.323, 4.971, 5.881], [8.034, 4.657, 5.604], [4.728, 7.453, 6.028], [4.507, 6.543, 8.481], [7.152, 0.854, 8.728], [3.943, 8.838, 6.324], [2.489, 7.733, 10.071], [4.949, 4.838, 6.329], [10.096, 4.455, 9.73], [9.481, 3.463, 7.428], [6.614, 1.457, 5.531], [8.233, 0.871, 7.509], [0.058, 4.29, 5.142], [7.227, 9.941, 9.48], [9.478, 1.168, 13.503], [3.833, 7.892, 9.167], [1.112, 4.947, 7.509], [1.286, 8.006, 5.862], [10.407, 1.81, 10.581], [5.966, 2.868, 12.046], [4.82, 10.1, 5.897], [6.773, 6.34, 7.295], [10.394, 3.567, 12.342], [10.357, 7.688, 9.686], [9.26, 3.594, 5.81], [5.319, 1.043, 6.387], [2.793, 2.912, 9.284], [3.865, 4.686, 12.824], [5.636, 2.053, 10.722], [9.29, 6.03, 7.492], [9.034, 8.709, 5.783], [0.013, 8.662, 5.134], [8.076, 6.075, 6.411], [2.578, 8.879, 5.473], [1.52, 6.485, 5.384], [8.101, 0.973, 5.886], [7.131, 8.855, 11.742], [3.026, 5.265, 14.056], [1.018, 7.787, 10.846], [0.601, 9.081, 11.731], [3.565, 8.89, 7.902], [4.25, 2.17, 5.991], [5.422, 0.414, 11.132], [8.669, 3.295, 14.527], [7.695, 5.994, 23.099], [9.071, 5.087, 16.388], [4.983, 6.231, 23.199], [2.091, 2.521, 18.788], [1.978, 10.734, 19.371], [3.208, 6.97, 20.166], [7.125, 0.939, 19.616], [5.099, 2.328, 23.238], [9.007, 0.879, 23.241], [1.034, 4.18, 17.821], [8.026, 4.948, 20.008], [5.51, 2.21, 19.493], [9.375, 6.124, 13.576], [7.764, 7.921, 22.412], [2.201, 4.187, 21.629], [6.061, 7.944, 23.632], [0.781, 4.111, 23.218], [6.072, 5.573, 17.812], [3.665, 6.69, 14.575], [1.036, 10.21, 17.64], [5.307, 2.494, 17.616], [1.572, 6.04, 18.931], [9.196, 1.864, 20.808], [3.576, 4.256, 15.274], [10.357, 9.702, 23.034], [1.087, 7.941, 19.997], [4.781, 5.818, 19.443], [7.836, 7.686, 18.936], [8.227, 5.694, 18.196], [8.823, 8.679, 23.805], [9.11, 6.804, 21.268], [9.973, 5.731, 22.792], [6.49, 2.578, 21.805], [4.705, 5.793, 16.292], [3.513, 2.738, 22.156], [5.693, 6.018, 21.384], [10.843, 1.763, 18.059], [3.129, 5.644, 22.636], [3.778, 0.62, 23.398], [9.282, 9.635, 21.323], [7.185, 4.5, 21.65], [0.706, 7.893, 14.158], [3.976, 9.906, 21.085], [2.775, 4.397, 19.698], [0.556, 7.391, 23.278], [4.972, 9.558, 22.868], [5.04, 0.829, 16.581], [9.979, 3.34, 16.654], [5.43, 4.278, 23.713], [6.291, 0.639, 23.358], [8.818, 3.918, 22.697], [5.576, 4.051, 20.017], [8.665, 3.33, 18.2], [9.642, 8.18, 19.749], [5.218, 7.803, 19.039], [10.184, 2.423, 22.575], [4.893, 10.125, 18.166], [1.005, 0.973, 23.186], [5.101, 7.808, 16.296], [6.501, 8.497, 17.604], [7.627, 0.738, 21.732], [8.923, 1.441, 18.804], [2.77, 1.566, 16.998], [3.676, 7.971, 23.094], [2.486, 0.842, 21.665], [10.113, 6.498, 18.528], [2.093, 7.449, 21.887], [6.598, 9.392, 21.465], [1.214, 2.461, 20.931], [0.882, 5.659, 21.093], [1.635, 9.418, 22.001], [3.67, 1.842, 19.889], [6.136, 4.909, 14.92], [4.567, 8.62, 14.444], [4.138, 2.357, 10.129], [3.528, 9.031, 19.242], [3.386, 5.905, 17.773], [2.241, 1.407, 15.009], [5.155, 3.405, 13.793], [10.662, 9.717, 13.609], [2.218, 8.638, 17.729], [3.716, 1.9, 13.585], [6.626, 7.449, 13.897], [7.685, 7.184, 16.452], [0.877, 10.444, 15.576], [3.695, 9.084, 12.703], [3.322, 0.384, 12.137], [9.728, 9.881, 18.49], [0.644, 2.757, 14.846], [6.083, 1.928, 15.05], [6.824, 10.254, 16.498], [7.837, 0.947, 14.972], [1.638, 0.571, 13.213], [7.901, 5.942, 14.908], [8.893, 1.438, 16.529], [3.788, 10.293, 15.3]]}, "run_times": ["melt and quench of 2 cells with the learned potential PET-MAD, 64 runs (168 atoms): 2,068 to 5,684 s each on 4 vCPUs (AMD EPYC, Intel Xeon).", "r²SCAN relaxation, 127 runs (168 atoms): 86 to 1,013 s each on 16 vCPUs (AMD EPYC, Intel Xeon).", "HSE06 single point, 4 runs (168 atoms): 453 to 601 s each on 16 vCPUs (AMD EPYC)."]}